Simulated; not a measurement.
{"formula": "Sr2CaSbO6", "space_group": "P2_1/c", "property": "electric field gradients and quadrupole couplings", "method": {"name": "r²SCAN", "program": "dft", "known_error": "In our tests on 74 crystals, none a known magnet or with a U, 83 quadrupole couplings lay typically 10% from the measured ones, but small ones can be far off, and in four salts with nearly degenerate d orbitals Fe's Mössbauer splittings were mostly 1.6 to 3 times too large."}, "notes": ["The gradients are for atoms at rest. Vzz is the tensor's principal value of largest size. A coupling is the size of eQVzz/h, for the isotope's tabulated quadrupole moment Q (Stone, IAEA, INDC(NDS)-0833, 2021). A site's number counts its element's sites in the structure's order.", "Spin–orbit coupling is left out, which can move the gradients at and beside Sb. In our tests it moved some heavy elements' by next to nothing, and Bi's in Bi₂Se₃ by over half.", "The gradients are those of the magnetic state, whose order, uneven filling of the orbitals or slight distortion can give a site a gradient or an asymmetry that the structure's symmetry forbids. Where it makes a site's atoms differ, the largest is given. An NQR line leaves out the hyperfine field of that order, which would split it.", "The remaining notes are on the crystal's structure and ground state.", "r²SCAN can give a metal moments that are too large, or that the real one lacks, and can choose the wrong order."], "caution": "Some of these results are doubtful; see the notes after them.", "structure": {"cell": {"a": 5.819, "b": 5.956, "c": 10.132, "beta": 125.3}, "sites": [["Sr", "4e", 0.2603, 0.0445, 0.7474], ["Ca", "2a", 0, 0, 0], ["Sb", "2d", 0.5, 0, 0.5], ["O", "4e", 0.1824, 0.0303, 0.2693], ["O", "4e", 0.2696, 0.6934, 0.0407], ["O", "4e", 0.3607, 0.2321, 0.0503]], "relaxed_in": "r²SCAN", "starting_structure": "a calculated one from the Materials Project"}, "values": {"sites": {"Sr": {"Vzz_1e21_V_per_m2": -3.9, "asymmetry": 0.06, "isotope": "87Sr", "quadrupole_coupling_size_MHz": 28.7, "highest_NQR_line_MHz": 4.79}, "Ca": {"Vzz_1e21_V_per_m2": -1.01, "asymmetry": 0.72, "isotope": "43Ca", "quadrupole_coupling_size_MHz": 0.992, "highest_NQR_line_MHz": 0.201}, "Sb": {"Vzz_1e21_V_per_m2": -1.91, "asymmetry": 0.76, "Vzz_axis": "at 19° to its shortest bond (to O)", "isotope": "121Sb", "quadrupole_coupling_size_MHz": 25.1, "highest_NQR_line_MHz": 6.89}, "O1": {"Vzz_1e21_V_per_m2": -5.7, "asymmetry": 0.54, "isotope": "17O", "quadrupole_coupling_size_MHz": 3.53, "highest_NQR_line_MHz": 1.01}, "O2": {"Vzz_1e21_V_per_m2": 5.75, "asymmetry": 0.25, "isotope": "17O", "quadrupole_coupling_size_MHz": 3.56, "highest_NQR_line_MHz": 1.05}, "O3": {"Vzz_1e21_V_per_m2": -5.0, "asymmetry": 0.53, "isotope": "17O", "quadrupole_coupling_size_MHz": 3.1, "highest_NQR_line_MHz": 0.884}}}, "ground_state": {"method": "r²SCAN", "program": "dft", "energy_above_hull_meV_per_atom": 45, "magnetic_order": "ferromagnetic"}, "notes_on_the_results": {"notes": ["By Löwdin's projections, Sb's p orbital along the axis of Vzz holds 0.60 electrons, and the two across it 0.59 each on average. These counts move charge from anions to cations, so they compare only between sites with like neighbours, and to about 0.03 electron. In our tests an imbalance of under 0.2 electron followed the gradient poorly.", "At Sr, Ca, O1, O2 and O3, a coarser mesh of k-points may change the gradient by up to a quarter, or by 0.04 × 10²¹ V/m² where it is small.", "The remaining notes are on the crystal's structure and ground state.", "The crystal's carriers and moments are those of holes in its anions' p bands. A functional without exact exchange spreads such holes too far, and so can a hybrid on the same symmetric structure. A real crystal would probably trap them, on single anions or in bonds between two, and not be a magnetic metal."]}, "run_times": {"this_property": ["r²SCAN single point with electric field gradients, 2 runs (20 atoms, spin-polarised): 65 s (300 k-points) and 91 s (640 k-points) on 16 vCPUs (AMD EPYC).", "r²SCAN single point (20 atoms, 300 k-points, spin-polarised): 86 s on 16 vCPUs (AMD EPYC).", "Together these used 65 vCPU-minutes."]}}